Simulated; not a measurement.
{"formula": "Ca4Ta2O9", "space_group": "P-3c1", "property": "spin–orbit splittings at the band edges", "method": {"name": "r²SCAN with spin–orbit coupling", "program": "dft", "known_error": "In our tests on 11 semiconductors with no atom heavier than tellurium, r²SCAN's split-off energies were typically 5% under the measured ones (in Carrier and Wei, arXiv:cond-mat/0403409), while its gaps are usually too narrow, and its spin splittings have had only one test against measurement (Sakano et al., arXiv:1205.3005)."}, "notes": ["The bands, and so the gap, were made self-consistent with spin–orbit coupling, with no atom moved.", "The crystal has an inversion, which with time reversal keeps every level twofold, so no band's spins are split.", "The remaining notes are on the crystal's structure and ground state.", "In a wide-gap oxide of Ti, V, Nb, Ta, Mo or W, the gap in r²SCAN is typically 0 to 15% below the measured edge of absorption, by our tests."], "caution": "The crystal's structure or ground state is in some doubt; see the notes after the results.", "values": {"r²SCAN_gap_without_the_coupling_eV": 5.09, "r²SCAN_gap_with_the_coupling_eV": 5.03, "valence_top_at": "Γ", "conduction_bottom_at": "Γ", "valence_spin_splitting_meV": 0, "valence_spin_splitting_coefficient_α_eV_Å": 0, "conduction_spin_splitting_meV": 0, "conduction_spin_splitting_coefficient_α_eV_Å": 0}, "structure": {"cell": {"a": 5.624, "c": 14.736}, "sites": [["Ca", "4d", "1/3", "2/3", 0.0245], ["Ca", "4d", "1/3", "2/3", 0.3051], ["Ta", "4c", 0, 0, 0.1464], ["O", "6f", 0.2617, 0, 0.25], ["O", "12g", 0.0403, 0.3233, 0.911]], "relaxed_in": "r²SCAN", "starting_structure": "a calculated one from the Materials Project"}, "ground_state": {"method": "r²SCAN", "program": "dft", "energy_above_hull_meV_per_atom": 16, "magnetic_order": "none"}, "notes_on_the_results": {"notes": ["Without the coupling, neither edge is a threefold level that lies clear of the other bands, so no split-off energy is given.", "The remaining notes are on the crystal's structure and ground state.", "The crystal lies 16 meV per atom above another structure of this formula, one from the Materials Project in space group P2_1/c."]}, "run_times": {"this_property": ["r²SCAN+SOC single point with band energies (30 atoms, 36 k-points, with a search for the band edges over many further k-points): 32 s on 16 vCPUs (AMD EPYC)."]}}